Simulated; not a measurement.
{"formula": "NaBH4", "space_group": "P4_2/nmc", "property": "point defect", "of": {"defect": "H vacancy"}, "method": {"name": "HSE06 supercell at one k-point, with the atoms held where r²SCAN left them after a search in PBEsol, and corrected for its size", "program": "VASP 6.6.1, with our DFT code for the band gap and the permittivities, and pydefect 0.10.1 for the correction", "known_error": "Seven anion vacancies' levels were 0.5 eV from measured ones on average."}, "notes": ["Charges from +1 to −1 were calculated, in a supercell of 96 atoms whose images lie 10.4 Å apart. There, at one mean-value k-point, away from Γ, VASP relaxed six defect structures with PBEsol, and then, with r²SCAN, the best at each charge that the defect held. A relaxation stops, often at its first step in the second functional, once it is predicted to gain under 4 meV more in the first or 8 meV in the second, and that gain is counted. One that runs out of steps may have up to 50 meV left. The size correction (after Kumagai and Oba) uses a static permittivity of 4.9 to 7.6 by axis.", "Only the nearest neighbours are listed, so longer bonds may be left out.", "The remaining notes are on the crystal's structure and ground state.", "The gap in r²SCAN is typically 20 to 30% too narrow, by our tests."], "caution": "Some of these results are doubtful; see the notes after them.", "structure": {"origin_choice": 2, "cell": {"a": 4.294, "c": 5.802}, "sites": [["Na", "2a", 0.75, 0.25, 0.75], ["B", "2b", 0.75, 0.25, 0.25], ["H", "8g", 0.25, 0.5175, 0.6295]], "relaxed_in": "r²SCAN", "starting_structure": "a calculated one from the Materials Project"}, "values": {"host_band_gap_eV": 7.62, "stable_charges": [1, 0, -1], "transition_levels": [{"charges": "+1/0", "above_valence_band_eV": 4.21, "below_conduction_band_eV": 3.41}, {"charges": "0/-1", "above_valence_band_eV": 5.34, "below_conduction_band_eV": 2.27}]}, "ground_state": {"method": "r²SCAN", "program": "our DFT code", "energy_above_hull_meV_per_atom": 0, "magnetic_order": "none"}, "notes_on_the_results": {"notes": ["VASP then ran HSE06 on three of the defect's structures and on the perfect cell, with the atoms held. Those are the states that were stable in r²SCAN or might become so, and the hybrid hasn't tested any other charge. The valence-band top is the perfect cell's highest level, moved by r²SCAN's step from its k-point to the true top, and the gap of 7.6 eV is HSE06's by our DFT code.", "As the Fermi level rises through the gap, the defect's charge goes from +1 to 0, then −1. (+1/0) lies 4.21 eV above the valence-band top and 3.41 eV below the conduction-band bottom. (0/−1) lies 5.34 eV above the valence-band top and 2.27 eV below the conduction-band bottom.", "Counting from the valence-band top, the study from r²SCAN's energies, in the same gap, has (+1/0) at 4.01 eV; (0/−1) at 5.44 eV.", "At a charge of +1, one B atom nearby moves 1.2 Å away from the site, and then has 4 H at 1.20 to 1.33 Å, while one other B atom moves 0.8 Å towards the site. At a charge of 0, with one unpaired electron and 80% of the atoms' spin on one B, its nearest B (at first 1.22 Å away) moves about 0.1 Å outwards. At a charge of −1, its nearest B (at first 1.22 Å away) moves about 0.05 Å outwards.", "HSE06 often makes so wide a gap too narrow, by a few tenths of an eV or, in the widest, by over 2 eV, so levels may lie further from one edge or both than is given, and one just inside the true gap may be missed."]}, "run_times": {"this_property": ["Our DFT code, r²SCAN single point, 2 runs (12 atoms): 5 s (96 k-points) and 5 s (360 k-points) on 4 vCPUs (Intel Xeon).", "Our DFT code, HSE06 single point with band energies (12 atoms, 54 k-points, bands at 4 k-points): 10 s on 16 vCPUs (AMD EPYC).", "Our DFT code, r²SCAN single point with band energies (12 atoms, 245 k-points, bands at 4 k-points): 4 s on 4 vCPUs (AMD EPYC).", "Our DFT code, r²SCAN DFPT Γ-point phonons, permittivity and Born charges with their ground state (12 atoms, 96 k-points, further k-points of its own for the field's response): 17 s on 4 vCPUs (Intel Xeon Platinum 8488C).", "pydefect, finite-size charge corrections, 7 runs: 2 to 3 s each on 4 vCPUs (AMD EPYC), summing to 15 s.", "Its runs, timed or not, include those on the perfect crystal, and the semilocal search for the defect's structures."]}}